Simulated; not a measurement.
{"material": "amorphous B₂O₃ on GaSb", "family": "amorphous insulators on silicon, germanium and other cubic channels", "design": {"channel": "GaSb", "host": "B", "guest": "B", "share": 0.3, "nitrogen": 0}, "what": "one periodic stack of amorphous B₂O₃ and GaSb(001), with two interfaces", "formula": "Ga48B80O132Sb40", "method": "A stack is periodic, with two abrupt interfaces on GaSb(001), and has no native oxide, interlayer, hydrogen or fixed charge. Both of the channel's faces end in Ga. The insulator has just enough extra anions to take the electrons of the faces' cut bonds. The insulator was melted and quenched between the faces by the learned potential PET-MAD, with every mass set to 25 u, under restraints that keep the channel whole, its back bonds free of anions, the anions apart and the film unpolarised. Then r²SCAN relaxed it for up to about eight steps at one k-point, with the channel's inner planes held, and lined up the two sides by the potentials at their atoms. The insulator's edges are medians over 6 cells of the glass alone, which PET-MAD quenched and r²SCAN relaxed. They are from PBE0 with 1/ε∞ of exact exchange, in one snapshot of PET-MAD's zero-point and 300 K vibrations. The channel's edges are HSE06's at r²SCAN's lattice, with the valence edge raised as spin–orbit coupling raises r²SCAN's. The code is our DFT code, but for the channel's lattice and spin–orbit shift and the glass's ε∞, which are VASP's.", "check_against_measurements": {"summary": "This method failed its check, against internal photoemission from one group on 12 channels and photoemission from seven groups on silicon. Between channels, a change in the insulator's conduction edge over the channel's valence edge was 0.68 eV off (root mean square), where 0.5 was allowed and predicting no change gives 0.70. A change of insulator was 0.69 eV off for electrons, against 0.64, and 0.87 for holes, against 0.92. Without silica, both were about twice as far off as predicting no change. Against internal photoemission, the conduction edges of insulators other than silica lay 0.5 eV too low on silicon, on average, and 0.5 eV too high on germanium. Barriers for holes were 0.7 eV too high on average, and Al₂O₃'s and HfO₂'s on silicon 0.9 to 2.3 eV too high. Nine of the alloy channels weren't compared, SiGe among them. The channel's gap, which the barrier for electrons subtracts, is unchecked, as are the density, the permittivity and the bonds.", "properties": {}}, "caveats": ["The potential feels no long-range field, and it sets where the ions near the interface end up, and so the interface's dipole. Melting eight pairs again in r²SCAN moved their mean barriers by up to 0.7 eV, and the standard errors leave that out.", "A stack has a gap if r²SCAN gives it over 0.3 eV at its one k-point. The others are averaged in, and the mean is unsound if they are the majority.", "By our own rule, a cell is partly crystallised if its cations' strongest Bragg peak is over half a perfect crystal's. Glassy ones have 0.15 to 0.4 of it, and some lie between.", "The hybrid's gaps of these glasses can miss those of real films by about 2 eV either way. Silica's is 9.9 eV against a measured 8.9 (Afanas'ev and Stesmans, 2000)."], "this_stack": {"electron_barrier_ev": 4.45, "hole_barrier_ev": 5.418, "r2scan_gap_at_one_k_point_ev": 1.118}, "mean_of_all_stacks": {"electron_barrier_ev": 4.149, "hole_barrier_ev": 5.718, "percent_with_a_gap": 80.0}, "partly_crystallised": false, "strongest_bragg_peak_of_the_cations": 0.096, "mean_atom_of_the_channel_faces": {"bonds_to_insulator_anions": 1.938, "bonds_to_insulator_cations": 0.062, "bonds_along_the_face": 0.0, "share_with_under_four_bonds": 0.062}, "largest_force_left_ev_angstrom": 0.164, "quench_ps": 13.8, "structure_from_learned_potential": {"lattice_angstrom": [[12.272, 0.0, 0.0], [0.0, 12.272, 0.0], [0.0, 0.0, 37.424]], "sites_fractional": [["Ga", 0.026, 0.0434, 0.4084], ["Ga", 0.225, 0.2205, 0.4222], ["Ga", 0.9663, 0.4568, 0.4159], ["Ga", 0.2736, 0.7795, 0.3969], ["Ga", 0.4872, 0.004, 0.4076], ["Ga", 0.772, 0.2696, 0.4112], ["Ga", 0.5352, 0.5372, 0.4073], ["Ga", 0.7302, 0.7372, 0.4007], ["Sb", 0.1251, 0.3673, 0.3755], ["Sb", 0.3644, 0.1359, 0.3708], ["Sb", 0.1132, 0.8828, 0.3678], ["Sb", 0.3814, 0.6236, 0.3664], ["Sb", 0.6303, 0.3798, 0.3697], ["Sb", 0.8766, 0.1338, 0.3673], ["Sb", 0.6164, 0.8823, 0.3662], ["Sb", 0.8742, 0.6095, 0.37], ["Ga", 0.0067, 0.2548, 0.3285], ["Ga", 0.2508, 0.0036, 0.3284], ["Ga", 0.9934, 0.7434, 0.329], ["Ga", 0.2426, 0.4915, 0.33], ["Ga", 0.4985, 0.2523, 0.3297], ["Ga", 0.7526, 0.0024, 0.328], ["Ga", 0.5007, 0.7526, 0.3258], ["Ga", 0.75, 0.4986, 0.3269], ["Sb", 0.125, 0.125, 0.2869], ["Sb", 0.375, 0.375, 0.2869], ["Sb", 0.125, 0.625, 0.2869], ["Sb", 0.375, 0.875, 0.2869], ["Sb", 0.625, 0.125, 0.2869], ["Sb", 0.875, 0.375, 0.2869], ["Sb", 0.625, 0.625, 0.2869], ["Sb", 0.875, 0.875, 0.2869], ["Ga", 0.0, 0.0, 0.2459], ["Ga", 0.25, 0.25, 0.2459], ["Ga", 0.0, 0.5, 0.2459], ["Ga", 0.25, 0.75, 0.2459], ["Ga", 0.5, 0.0, 0.2459], ["Ga", 0.75, 0.25, 0.2459], ["Ga", 0.5, 0.5, 0.2459], ["Ga", 0.75, 0.75, 0.2459], ["Sb", 0.125, 0.375, 0.2049], ["Sb", 0.375, 0.125, 0.2049], ["Sb", 0.125, 0.875, 0.2049], ["Sb", 0.375, 0.625, 0.2049], ["Sb", 0.625, 0.375, 0.2049], ["Sb", 0.875, 0.125, 0.2049], ["Sb", 0.625, 0.875, 0.2049], ["Sb", 0.875, 0.625, 0.2049], ["Ga", 0.0, 0.25, 0.164], ["Ga", 0.25, 0.0, 0.164], ["Ga", 0.0, 0.75, 0.164], ["Ga", 0.25, 0.5, 0.164], ["Ga", 0.5, 0.25, 0.164], ["Ga", 0.75, 0.0, 0.164], ["Ga", 0.5, 0.75, 0.164], ["Ga", 0.75, 0.5, 0.164], ["Sb", 0.125, 0.125, 0.123], ["Sb", 0.375, 0.375, 0.123], ["Sb", 0.125, 0.625, 0.123], ["Sb", 0.375, 0.875, 0.123], ["Sb", 0.625, 0.125, 0.123], ["Sb", 0.875, 0.375, 0.123], ["Sb", 0.625, 0.625, 0.123], ["Sb", 0.875, 0.875, 0.123], ["Ga", 0.9949, 0.0025, 0.08], ["Ga", 0.2471, 0.2571, 0.0817], ["Ga", 0.0035, 0.4927, 0.0809], ["Ga", 0.2548, 0.7479, 0.082], ["Ga", 0.5047, 0.9966, 0.0843], ["Ga", 0.7515, 0.2545, 0.0807], ["Ga", 0.4954, 0.5003, 0.0801], ["Ga", 0.7627, 0.7397, 0.0849], ["Sb", 0.131, 0.3784, 0.0366], ["Sb", 0.3915, 0.1337, 0.0447], ["Sb", 0.1173, 0.8601, 0.0423], ["Sb", 0.3809, 0.6349, 0.0381], ["Sb", 0.6148, 0.3653, 0.0388], ["Sb", 0.8712, 0.1321, 0.0369], ["Sb", 0.6419, 0.8739, 0.0492], ["Sb", 0.8781, 0.6199, 0.0414], ["Ga", 0.0376, 0.2169, 0.9974], ["Ga", 0.2457, 0.008, 0.0179], ["Ga", 0.0158, 0.7188, 0.9959], ["Ga", 0.2264, 0.541, 0.9974], ["Ga", 0.532, 0.1992, 0.9933], ["Ga", 0.7292, 0.0014, 0.001], ["Ga", 0.5365, 0.7547, 0.0037], ["Ga", 0.7213, 0.5198, 0.0053], ["O", 0.0338, 0.5408, 0.4487], ["O", 0.9483, 0.5382, 0.7289], ["O", 0.0456, 0.4358, 0.7724], ["O", 0.1105, 0.4346, 0.5676], ["O", 0.6506, 0.1356, 0.916], ["B", 0.3909, 0.4066, 0.8334], ["O", 0.5589, 0.2451, 0.4723], ["B", 0.7712, 0.5234, 0.9343], ["O", 0.2378, 0.7267, 0.6325], ["O", 0.2362, 0.3729, 0.9225], ["O", 0.6268, 0.6577, 0.4307], ["O", 0.7868, 0.0196, 0.8231], ["B", 0.4922, 0.1528, 0.8144], ["O", 0.9425, 0.5937, 0.7875], ["O", 0.3952, 0.0703, 0.8966], ["O", 0.7923, 0.9458, 0.4756], ["B", 0.7225, 0.6967, 0.9606], ["B", 0.4865, 0.4682, 0.5924], ["B", 0.6973, 0.9115, 0.7124], ["B", 0.6626, 0.2651, 0.7942], ["O", 0.5011, 0.8662, 0.9718], ["B", 0.3484, 0.4193, 0.539], ["O", 0.7178, 0.3017, 0.5029], ["O", 0.1856, 0.2684, 0.8711], ["B", 0.7885, 0.3712, 0.5196], ["B", 0.1636, 0.1369, 0.9556], ["B", 0.2275, 0.7227, 0.4844], ["B", 0.5354, 0.5014, 0.4789], ["O", 0.248, 0.1549, 0.8251], ["O", 0.7382, 0.1703, 0.8596], ["O", 0.7712, 0.2409, 0.6349], ["O", 0.533, 0.0703, 0.4475], ["B", 0.1187, 0.5187, 0.8457], ["O", 0.6795, 0.366, 0.7806], ["B", 0.4579, 0.0292, 0.8697], ["B", 0.804, 0.5718, 0.5313], ["O", 0.699, 0.1651, 0.4361], ["O", 0.622, 0.8441, 0.6341], ["O", 0.494, 0.7014, 0.7728], ["O", 0.1894, 0.4075, 0.6256], ["B", 0.8493, 0.8567, 0.9654], ["B", 0.7251, 0.1768, 0.6091], ["O", 0.5037, 0.9978, 0.6409], ["B", 0.82, 0.7695, 0.8268], ["O", 0.9412, 0.9768, 0.448], ["O", 0.3319, 0.1469, 0.5082], ["O", 0.7972, 0.4795, 0.5113], ["O", 0.262, 0.5732, 0.7632], ["O", 0.0869, 0.4829, 0.5072], ["O", 0.6068, 0.4568, 0.6617], ["O", 0.8008, 0.8472, 0.8522], ["B", 0.8377, 0.768, 0.5267], ["O", 0.7543, 0.5776, 0.5637], ["O", 0.7547, 0.1875, 0.574], ["B", 0.5081, 0.598, 0.76], ["O", 0.5827, 0.0456, 0.9837], ["O", 0.3206, 0.4936, 0.9638], ["O", 0.7665, 0.773, 0.7946], ["O", 0.2683, 0.7717, 0.4519], ["O", 0.2433, 0.1036, 0.9325], ["B", 0.191, 0.3661, 0.8891], ["O", 0.6393, 0.3188, 0.8987], ["O", 0.2719, 0.5528, 0.7012], ["O", 0.5126, 0.7425, 0.8381], ["O", 0.8289, 0.8304, 0.4221], ["B", 0.1965, 0.2936, 0.6227], ["O", 0.3593, 0.3319, 0.5179], ["O", 0.8853, 0.688, 0.8384], ["O", 0.1731, 0.8909, 0.6587], ["O", 0.9453, 0.8034, 0.9638], ["B", 0.9455, 0.9444, 0.54], ["O", 0.2391, 0.113, 0.7637], ["B", 0.6531, 0.4379, 0.6293], ["O", 0.1425, 0.5832, 0.605], ["B", 0.5855, 0.919, 0.6564], ["B", 0.3457, 0.8574, 0.4532], ["B", 0.3216, 0.251, 0.4952], ["O", 0.3778, 0.8878, 0.4201], ["B", 0.0568, 0.0616, 0.7114], ["B", 0.9973, 0.2626, 0.6091], ["O", 0.7481, 0.8025, 0.9663], ["O", 0.5066, 0.0998, 0.8464], ["O", 0.5699, 0.4206, 0.5006], ["B", 0.3478, 0.0651, 0.9293], ["O", 0.7343, 0.8066, 0.5319], ["O", 0.7763, 0.4625, 0.9645], ["O", 0.2937, 0.2465, 0.6268], ["O", 0.8767, 0.6718, 0.6008], ["B", 0.468, 0.4819, 0.887], ["B", 0.8264, 0.3383, 0.6297], ["B", 0.1135, 0.3798, 0.7497], ["O", 0.9862, 0.9799, 0.571], ["B", 0.3862, 0.9731, 0.6368], ["O", 0.8767, 0.8744, 0.7547], ["O", 0.5932, 0.536, 0.7713], ["O", 0.9247, 0.8367, 0.5318], ["B", 0.949, 0.6099, 0.8234], ["B", 0.8847, 0.9411, 0.7252], ["O", 0.9447, 0.2058, 0.5829], ["O", 0.6252, 0.7873, 0.4787], ["O", 0.7485, 0.1936, 0.7974], ["B", 0.9769, 0.9429, 0.6055], ["B", 0.4859, 0.9525, 0.5371], ["B", 0.5413, 0.0999, 0.6236], ["O", 0.9037, 0.8603, 0.6122], ["B", 0.0895, 0.5533, 0.4789], ["B", 0.8428, 0.9088, 0.4445], ["B", 0.3494, 0.1584, 0.6094], ["O", 0.1602, 0.2878, 0.7632], ["O", 0.7939, 0.9621, 0.7047], ["O", 0.0136, 0.5523, 0.8462], ["O", 0.5836, 0.9175, 0.5247], ["O", 0.6418, 0.6511, 0.9833], ["B", 0.4954, 0.6144, 0.6373], ["O", 0.5414, 0.2595, 0.9499], ["O", 0.1884, 0.557, 0.82], ["O", 0.0857, 0.5791, 0.6858], ["B", 0.6326, 0.4395, 0.7581], ["B", 0.7079, 0.1019, 0.8867], ["O", 0.3552, 0.3065, 0.8439], ["O", 0.4804, 0.4839, 0.4482], ["B", 0.9416, 0.755, 0.612], ["O", 0.6077, 0.9336, 0.6913], ["B", 0.8917, 0.9949, 0.4824], ["O", 0.7753, 0.636, 0.9362], ["O", 0.904, 0.6389, 0.6778], ["B", 0.777, 0.8324, 0.7643], ["O", 0.3696, 0.496, 0.9026], ["O", 0.8569, 0.6621, 0.5172], ["O", 0.3209, 0.0497, 0.6249], ["O", 0.428, 0.4377, 0.5644], ["O", 0.3799, 0.8949, 0.4845], ["O", 0.437, 0.5618, 0.7342], ["B", 0.6513, 0.4286, 0.9012], ["O", 0.9375, 0.3414, 0.6279], ["O", 0.6877, 0.8483, 0.7425], ["O", 0.8654, 0.363, 0.432], ["O", 0.0349, 0.9961, 0.6306], ["O", 0.6807, 0.6717, 0.6115], ["O", 0.0667, 0.1429, 0.736], ["B", 0.254, 0.8296, 0.645], ["O", 0.153, 0.4582, 0.8738], ["B", 0.6095, 0.239, 0.9217], ["B", 0.9817, 0.5224, 0.7631], ["B", 0.5991, 0.159, 0.4519], ["B", 0.6587, 0.7365, 0.6426], ["O", 0.1018, 0.2371, 0.6165], ["O", 0.7401, 0.553, 0.6968], ["O", 0.8591, 0.3264, 0.5437], ["O", 0.7653, 0.4306, 0.6266], ["B", 0.3087, 0.4556, 0.9305], ["O", 0.0494, 0.7441, 0.6203], ["O", 0.3603, 0.8689, 0.6451], ["B", 0.326, 0.5622, 0.733], ["O", 0.5434, 0.6799, 0.6575], ["O", 0.7532, 0.4738, 0.9022], ["B", 0.3008, 0.1319, 0.7933], ["B", 0.4999, 0.9747, 0.9703], ["B", 0.4978, 0.8556, 0.8392], ["O", 0.937, 0.023, 0.5131], ["O", 0.4045, 0.8738, 0.5452], ["B", 0.7737, 0.953, 0.8526], ["B", 0.2617, 0.2434, 0.8463], ["B", 0.1113, 0.982, 0.6564], ["O", 0.5012, 0.8803, 0.8027], ["B", 0.5082, 0.7653, 0.8011], ["O", 0.474, 0.4553, 0.8515], ["O", 0.7382, 0.7295, 0.6697], ["B", 0.1557, 0.1805, 0.7536], ["O", 0.563, 0.4955, 0.9055], ["B", 0.8524, 0.2386, 0.5656], ["O", 0.9821, 0.9807, 0.7155], ["B", 0.6591, 0.4785, 0.6937], ["O", 0.1211, 0.6297, 0.9813], ["O", 0.0797, 0.2061, 0.9497], ["O", 0.4696, 0.1736, 0.6144], ["B", 0.9794, 0.5828, 0.6975], ["O", 0.5877, 0.4275, 0.5997], ["O", 0.4451, 0.5525, 0.6151], ["O", 0.6507, 0.1003, 0.6199], ["O", 0.4108, 0.1264, 0.7912], ["B", 0.1535, 0.4706, 0.5362], ["O", 0.4752, 0.9189, 0.8679], ["B", 0.2678, 0.5281, 0.7966], ["O", 0.13, 0.1124, 0.4319], ["O", 0.2641, 0.4919, 0.535], ["O", 0.1523, 0.6478, 0.4825], ["O", 0.629, 0.4174, 0.7223], ["B", 0.771, 0.6451, 0.5927], ["O", 0.3229, 0.1597, 0.5714], ["O", 0.5629, 0.608, 0.4891], ["O", 0.3502, 0.4566, 0.8035], ["O", 0.282, 0.2767, 0.4624], ["B", 0.3716, 0.1226, 0.5421], ["B", 0.7924, 0.6393, 0.681], ["B", 0.1485, 0.4744, 0.6002], ["B", 0.6462, 0.8357, 0.5119], ["B", 0.7595, 0.1279, 0.8264], ["B", 0.3501, 0.8422, 0.5161], ["O", 0.4041, 0.0294, 0.9593], ["O", 0.7317, 0.9931, 0.8841], ["O", 0.1611, 0.1013, 0.9915], ["O", 0.4658, 0.0578, 0.5433], ["O", 0.1219, 0.0609, 0.6823], ["B", 0.1414, 0.6818, 0.6205], ["O", 0.1426, 0.4178, 0.7169], ["B", 0.1655, 0.5161, 0.7012], ["O", 0.2716, 0.7627, 0.5153], ["B", 0.6142, 0.3215, 0.4914], ["B", 0.6052, 0.6842, 0.4669], ["O", 0.8388, 0.9662, 0.9703], ["O", 0.5603, 0.235, 0.8045]]}, "structure_after_r2scan": {"lattice_angstrom": [[12.272, 0.0, 0.0], [0.0, 12.272, 0.0], [0.0, 0.0, 37.424]], "sites_fractional": [["Ga", 0.0305, 0.0381, 0.4063], ["Ga", 0.2332, 0.2111, 0.4148], ["Ga", 0.9748, 0.4494, 0.4175], ["Ga", 0.2748, 0.7767, 0.3967], ["Ga", 0.4903, 0.9955, 0.4068], ["Ga", 0.7773, 0.2657, 0.4095], ["Ga", 0.5393, 0.5364, 0.4082], ["Ga", 0.7346, 0.7387, 0.4004], ["Sb", 0.1268, 0.3647, 0.3745], ["Sb", 0.3717, 0.126, 0.368], ["Sb", 0.1158, 0.8788, 0.3672], ["Sb", 0.3827, 0.6202, 0.3675], ["Sb", 0.6332, 0.3797, 0.3701], ["Sb", 0.8807, 0.1306, 0.3665], ["Sb", 0.6178, 0.8773, 0.3653], ["Sb", 0.8787, 0.6075, 0.3721], ["Ga", 0.0069, 0.2551, 0.3276], ["Ga", 0.2503, 0.0005, 0.327], ["Ga", 0.9919, 0.741, 0.3289], ["Ga", 0.2424, 0.4911, 0.3296], ["Ga", 0.5012, 0.2539, 0.3292], ["Ga", 0.7529, 0.0018, 0.3279], ["Ga", 0.4984, 0.75, 0.3255], ["Ga", 0.7524, 0.5003, 0.3274], ["Sb", 0.125, 0.125, 0.2869], ["Sb", 0.375, 0.375, 0.2869], ["Sb", 0.125, 0.625, 0.2869], ["Sb", 0.375, 0.875, 0.2869], ["Sb", 0.625, 0.125, 0.2869], ["Sb", 0.875, 0.375, 0.2869], ["Sb", 0.625, 0.625, 0.2869], ["Sb", 0.875, 0.875, 0.2869], ["Ga", 0.0, 0.0, 0.2459], ["Ga", 0.25, 0.25, 0.2459], ["Ga", 0.0, 0.5, 0.2459], ["Ga", 0.25, 0.75, 0.2459], ["Ga", 0.5, 0.0, 0.2459], ["Ga", 0.75, 0.25, 0.2459], ["Ga", 0.5, 0.5, 0.2459], ["Ga", 0.75, 0.75, 0.2459], ["Sb", 0.125, 0.375, 0.2049], ["Sb", 0.375, 0.125, 0.2049], ["Sb", 0.125, 0.875, 0.2049], ["Sb", 0.375, 0.625, 0.2049], ["Sb", 0.625, 0.375, 0.2049], ["Sb", 0.875, 0.125, 0.2049], ["Sb", 0.625, 0.875, 0.2049], ["Sb", 0.875, 0.625, 0.2049], ["Ga", 0.0, 0.25, 0.164], ["Ga", 0.25, 0.0, 0.164], ["Ga", 0.0, 0.75, 0.164], ["Ga", 0.25, 0.5, 0.164], ["Ga", 0.5, 0.25, 0.164], ["Ga", 0.75, 0.0, 0.164], ["Ga", 0.5, 0.75, 0.164], ["Ga", 0.75, 0.5, 0.164], ["Sb", 0.125, 0.125, 0.123], ["Sb", 0.375, 0.375, 0.123], ["Sb", 0.125, 0.625, 0.123], ["Sb", 0.375, 0.875, 0.123], ["Sb", 0.625, 0.125, 0.123], ["Sb", 0.875, 0.375, 0.123], ["Sb", 0.625, 0.625, 0.123], ["Sb", 0.875, 0.875, 0.123], ["Ga", 0.993, 0.0029, 0.0798], ["Ga", 0.2453, 0.2596, 0.0821], ["Ga", 0.0016, 0.4947, 0.0811], ["Ga", 0.2515, 0.75, 0.0818], ["Ga", 0.5045, 0.9962, 0.0849], ["Ga", 0.7501, 0.2548, 0.0811], ["Ga", 0.4925, 0.5013, 0.0803], ["Ga", 0.7615, 0.7414, 0.0849], ["Sb", 0.1303, 0.3824, 0.0369], ["Sb", 0.3853, 0.131, 0.0463], ["Sb", 0.1118, 0.8593, 0.0409], ["Sb", 0.3756, 0.6346, 0.0379], ["Sb", 0.6122, 0.3646, 0.0396], ["Sb", 0.8656, 0.1305, 0.0362], ["Sb", 0.6379, 0.8723, 0.0488], ["Sb", 0.8759, 0.6219, 0.0412], ["Ga", 0.0295, 0.2249, 0.0001], ["Ga", 0.2394, 0.0097, 0.0178], ["Ga", 0.0094, 0.7201, 0.9945], ["Ga", 0.2218, 0.5453, 0.9966], ["Ga", 0.5227, 0.201, 0.997], ["Ga", 0.7217, 0.0011, 0.001], ["Ga", 0.5282, 0.7554, 0.0042], ["Ga", 0.7181, 0.5206, 0.0068], ["O", 0.0481, 0.5217, 0.4522], ["O", 0.9074, 0.5207, 0.7334], ["O", 0.0142, 0.4424, 0.7797], ["O", 0.1027, 0.4465, 0.5671], ["O", 0.6226, 0.1492, 0.9184], ["B", 0.3276, 0.4205, 0.8268], ["O", 0.5709, 0.2376, 0.4701], ["B", 0.7404, 0.5027, 0.9346], ["O", 0.2139, 0.7088, 0.629], ["O", 0.2092, 0.4022, 0.9183], ["O", 0.6344, 0.6573, 0.4312], ["O", 0.7318, 0.0178, 0.8239], ["B", 0.4435, 0.1399, 0.8119], ["O", 0.8929, 0.5914, 0.7904], ["O", 0.3892, 0.0859, 0.9], ["O", 0.8249, 0.9194, 0.4817], ["B", 0.6991, 0.6842, 0.9564], ["B", 0.5044, 0.4106, 0.589], ["B", 0.6483, 0.8825, 0.7052], ["B", 0.6102, 0.2562, 0.7925], ["O", 0.4883, 0.8696, 0.9733], ["B", 0.3669, 0.3794, 0.5385], ["O", 0.7306, 0.2767, 0.5029], ["O", 0.1412, 0.2989, 0.8695], ["B", 0.8065, 0.3401, 0.5195], ["B", 0.1561, 0.1488, 0.9582], ["B", 0.2376, 0.7116, 0.486], ["B", 0.5555, 0.4927, 0.4789], ["O", 0.1963, 0.1603, 0.8297], ["O", 0.6988, 0.174, 0.8601], ["O", 0.7696, 0.1978, 0.6328], ["O", 0.539, 0.0618, 0.4463], ["B", 0.0872, 0.5566, 0.8443], ["O", 0.6236, 0.3625, 0.7835], ["B", 0.4237, 0.0345, 0.8702], ["B", 0.8179, 0.5399, 0.5319], ["O", 0.7038, 0.155, 0.432], ["O", 0.5951, 0.8056, 0.6246], ["O", 0.4659, 0.7041, 0.7749], ["O", 0.1802, 0.382, 0.6227], ["B", 0.8301, 0.8429, 0.9625], ["B", 0.7264, 0.1387, 0.6054], ["O", 0.4901, 0.9679, 0.6286], ["B", 0.7626, 0.774, 0.8258], ["O", 0.9566, 0.9695, 0.4483], ["O", 0.3606, 0.1367, 0.5002], ["O", 0.8233, 0.4477, 0.5121], ["O", 0.2363, 0.6158, 0.7628], ["O", 0.1363, 0.4548, 0.5052], ["O", 0.5979, 0.4251, 0.6615], ["O", 0.7227, 0.8435, 0.8513], ["B", 0.8554, 0.7376, 0.5301], ["O", 0.7578, 0.5417, 0.5626], ["O", 0.7624, 0.1522, 0.5711], ["B", 0.4786, 0.6034, 0.7604], ["O", 0.5717, 0.0484, 0.9847], ["O", 0.3123, 0.5018, 0.961], ["O", 0.7196, 0.7741, 0.792], ["O", 0.2724, 0.7627, 0.4533], ["O", 0.2362, 0.1204, 0.9345], ["B", 0.1605, 0.3978, 0.8858], ["O", 0.561, 0.3214, 0.8963], ["O", 0.2391, 0.5476, 0.7044], ["O", 0.4345, 0.7428, 0.8394], ["O", 0.826, 0.8447, 0.4198], ["B", 0.1981, 0.2709, 0.6187], ["O", 0.3632, 0.3288, 0.507], ["O", 0.8395, 0.7038, 0.838], ["O", 0.1711, 0.8781, 0.6579], ["O", 0.9258, 0.7882, 0.9616], ["B", 0.9756, 0.9057, 0.5431], ["O", 0.1755, 0.1001, 0.7702], ["B", 0.6571, 0.3958, 0.6323], ["O", 0.1042, 0.5551, 0.6183], ["B", 0.5559, 0.8812, 0.6461], ["B", 0.354, 0.8439, 0.4537], ["B", 0.3432, 0.2389, 0.4859], ["O", 0.3791, 0.88, 0.4205], ["B", 0.0119, 0.0486, 0.7125], ["B", 0.0011, 0.2227, 0.6105], ["O", 0.7301, 0.7897, 0.9581], ["O", 0.4724, 0.0963, 0.8442], ["O", 0.5965, 0.4105, 0.4989], ["B", 0.3385, 0.0774, 0.9322], ["O", 0.754, 0.7809, 0.5353], ["O", 0.7707, 0.4592, 0.9662], ["O", 0.3004, 0.2337, 0.6185], ["O", 0.8583, 0.6523, 0.6019], ["B", 0.4409, 0.4947, 0.8751], ["B", 0.8281, 0.2939, 0.6324], ["B", 0.0752, 0.3773, 0.757], ["O", 0.0066, 0.9426, 0.5755], ["B", 0.372, 0.9532, 0.6239], ["O", 0.8211, 0.8839, 0.7519], ["O", 0.5632, 0.5391, 0.7703], ["O", 0.9458, 0.8007, 0.536], ["B", 0.9055, 0.6242, 0.8251], ["B", 0.8266, 0.9415, 0.7203], ["O", 0.9504, 0.1675, 0.5836], ["O", 0.6477, 0.7771, 0.4813], ["O", 0.6996, 0.1913, 0.7976], ["B", 0.9679, 0.9164, 0.6088], ["B", 0.5059, 0.9362, 0.5368], ["B", 0.5382, 0.0708, 0.616], ["O", 0.8819, 0.8436, 0.6115], ["B", 0.1126, 0.5333, 0.4805], ["B", 0.8555, 0.905, 0.4461], ["B", 0.354, 0.1449, 0.6008], ["O", 0.1001, 0.2761, 0.7687], ["O", 0.7388, 0.9432, 0.6976], ["O", 0.9797, 0.58, 0.8481], ["O", 0.6076, 0.9001, 0.5291], ["O", 0.6287, 0.6464, 0.9837], ["B", 0.487, 0.5675, 0.6298], ["O", 0.5114, 0.2643, 0.954], ["O", 0.1448, 0.6076, 0.8173], ["O", 0.0509, 0.5737, 0.6941], ["B", 0.5915, 0.4367, 0.759], ["B", 0.6663, 0.1087, 0.8878], ["O", 0.3073, 0.3164, 0.8377], ["O", 0.4932, 0.4791, 0.4497], ["B", 0.9176, 0.7379, 0.6135], ["O", 0.5619, 0.8885, 0.682], ["B", 0.9277, 0.9651, 0.4853], ["O", 0.7325, 0.6148, 0.9306], ["O", 0.8714, 0.6274, 0.6823], ["B", 0.7272, 0.8284, 0.7607], ["O", 0.3645, 0.502, 0.9006], ["O", 0.8708, 0.632, 0.5198], ["O", 0.3135, 0.036, 0.6131], ["O", 0.4602, 0.3708, 0.5593], ["O", 0.4005, 0.8736, 0.4844], ["O", 0.4063, 0.5691, 0.7347], ["B", 0.609, 0.4223, 0.895], ["O", 0.9393, 0.2954, 0.6308], ["O", 0.6416, 0.8254, 0.7367], ["O", 0.8671, 0.3601, 0.4316], ["O", 0.0104, 0.968, 0.6376], ["O", 0.6633, 0.6297, 0.6078], ["O", 0.0197, 0.1366, 0.7347], ["B", 0.238, 0.8129, 0.6389], ["O", 0.1383, 0.4919, 0.8682], ["B", 0.5663, 0.2455, 0.9231], ["B", 0.9403, 0.518, 0.7683], ["B", 0.6066, 0.1497, 0.4494], ["B", 0.6319, 0.7011, 0.6365], ["O", 0.1083, 0.2042, 0.6161], ["O", 0.7064, 0.5402, 0.6986], ["O", 0.8749, 0.2896, 0.5433], ["O", 0.7692, 0.3881, 0.6346], ["B", 0.2951, 0.47, 0.9274], ["O", 0.0241, 0.7293, 0.6243], ["O", 0.3418, 0.8495, 0.6313], ["B", 0.296, 0.5778, 0.734], ["O", 0.5189, 0.6422, 0.6501], ["O", 0.7134, 0.435, 0.9069], ["B", 0.2425, 0.124, 0.7984], ["B", 0.4882, 0.9782, 0.9721], ["B", 0.4411, 0.8565, 0.841], ["O", 0.9862, 0.9789, 0.5147], ["O", 0.4245, 0.8582, 0.5452], ["B", 0.7097, 0.9521, 0.853], ["B", 0.2133, 0.2586, 0.8455], ["B", 0.0925, 0.9543, 0.6616], ["O", 0.4766, 0.8801, 0.8063], ["B", 0.4639, 0.766, 0.8038], ["O", 0.413, 0.4781, 0.84], ["O", 0.7063, 0.7058, 0.6652], ["B", 0.0991, 0.1705, 0.7573], ["O", 0.5499, 0.5078, 0.8828], ["B", 0.8615, 0.2021, 0.5649], ["O", 0.917, 0.9934, 0.7102], ["B", 0.6321, 0.46, 0.6948], ["O", 0.1152, 0.6315, 0.9799], ["O", 0.072, 0.2174, 0.9524], ["O", 0.473, 0.1524, 0.609], ["B", 0.9426, 0.5716, 0.7034], ["O", 0.6039, 0.3757, 0.6008], ["O", 0.4509, 0.497, 0.6076], ["O", 0.6472, 0.0639, 0.6135], ["O", 0.3508, 0.1083, 0.7945], ["B", 0.1747, 0.4492, 0.5395], ["O", 0.414, 0.9232, 0.8681], ["B", 0.2186, 0.5637, 0.7944], ["O", 0.1313, 0.1142, 0.4286], ["O", 0.2836, 0.4464, 0.549], ["O", 0.1628, 0.6355, 0.4857], ["O", 0.5909, 0.4079, 0.7236], ["B", 0.7596, 0.6125, 0.591], ["O", 0.3378, 0.154, 0.5625], ["O", 0.5855, 0.5977, 0.4901], ["O", 0.267, 0.4641, 0.7996], ["O", 0.3092, 0.2582, 0.4524], ["B", 0.3916, 0.1118, 0.5346], ["B", 0.7595, 0.6232, 0.6817], ["B", 0.1319, 0.4595, 0.6028], ["B", 0.6689, 0.8184, 0.5153], ["B", 0.7117, 0.1275, 0.827], ["B", 0.3684, 0.8256, 0.5165], ["O", 0.3905, 0.0323, 0.9614], ["O", 0.6725, 0.9971, 0.8844], ["O", 0.1545, 0.1091, 0.9935], ["O", 0.4815, 0.0424, 0.5388], ["O", 0.0971, 0.019, 0.6915], ["B", 0.1127, 0.662, 0.6242], ["O", 0.1163, 0.4158, 0.7257], ["B", 0.1334, 0.5123, 0.7081], ["O", 0.2861, 0.7502, 0.5166], ["B", 0.6308, 0.3077, 0.4899], ["B", 0.6226, 0.677, 0.4681], ["O", 0.8222, 0.9519, 0.9696], ["O", 0.507, 0.2156, 0.7955]]}, "definitions": "The barrier for holes is the channel's valence edge less the insulator's, and that for electrons is the insulator's conduction edge less the channel's. By our own rule, the glass's valence edge passes over one filled level for every 20 anions, which in oxides usually puts it 0.2 to 0.7 eV under the highest, and with nitrogen can put it further. Its conduction edge passes over up to as many empty levels that are spread over fewer than ten atoms.", "run_times": ["r²SCAN and HSE06 on the channel's crystal in our DFT code (8 atoms): 64 s on 16 vCPUs (AMD EPYC).", "melt, quench and vibrations of the glass with PET-MAD, 6 runs (130 atoms): 1,594 to 1,760 s each on 4 vCPUs (Intel Xeon).", "r²SCAN relaxation of the glass in our DFT code, 6 runs (130 atoms): 505 to 1,236 s each on 16 vCPUs (AMD EPYC, Intel Xeon).", "levels of the glass in our DFT code, once with HSE06 and twice with dielectric-dependent PBE0, 6 runs (130 atoms): 222 to 370 s each on 16 vCPUs (AMD EPYC, Intel Xeon).", "melt and quench of the insulator on the channel with PET-MAD, 10 runs (300 atoms): 920 to 3,719 s each on 16 vCPUs (AMD EPYC, Intel Xeon).", "r²SCAN relaxation of the stack in our DFT code, 10 runs (300 atoms): 306 to 922 s each on 16 vCPUs (AMD EPYC, Intel Xeon)."]}